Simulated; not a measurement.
{"formula": "YAuGa", "space_group": "Imm2", "property": "electric field gradients and quadrupole couplings", "method": {"name": "r²SCAN", "program": "dft", "known_error": "These runs use's own PAW data, which differ from the ground state's."}, "notes": ["The gradients are for atoms at rest. Vzz is the tensor's principal value of largest size. A coupling is the size of eQVzz/h, for the isotope's tabulated quadrupole moment Q (Stone, IAEA, INDC(NDS)-0833, 2021). A site's number counts its element's sites in the structure's order.", "Spin–orbit coupling is left out, which can move the gradients at and beside Au. In our tests it moved some heavy elements' by next to nothing, and Bi's in Bi₂Se₃ by over half."], "caution": "Some of these results are doubtful; see the notes after them.", "structure": {"cell": {"a": 4.492, "b": 7.075, "c": 7.771}, "sites": [["Y", "2a", 0, 0, 0], ["Y", "2b", 0, 0.5, 0.0524], ["Au", "4d", 0, 0.2265, 0.3613], ["Ga", "4d", 0, 0.3011, 0.6931]], "relaxed_in": "r²SCAN", "starting_structure": "a guess, made by putting other elements into another crystal's structure, and relaxing or resizing it with learned potentials"}, "values": {"sites": {"Y1": {"Vzz_1e21_V_per_m2": 2.48, "asymmetry": 0.25}, "Y2": {"Vzz_1e21_V_per_m2": 1.59, "asymmetry": 0.69}, "Au": {"Vzz_1e21_V_per_m2": 37.0, "asymmetry": 0.09, "Vzz_axis": "at 88° to its shortest bond (to Ga)", "isotope": "197Au", "quadrupole_coupling_size_MHz": 489, "highest_NQR_line_MHz": 245}, "Ga": {"Vzz_1e21_V_per_m2": 5.64, "asymmetry": 0.02, "isotope": "69Ga", "quadrupole_coupling_size_MHz": 23.3, "highest_NQR_line_MHz": 11.7}}}, "ground_state": {"method": "r²SCAN", "program": "dft", "energy_above_hull_meV_per_atom": 0, "magnetic_order": "none"}, "notes_on_the_results": {"notes": ["Among the atoms of Au, Vzz lies along 2 different directions.", "By Löwdin's projections in the DFT code, Au's d orbitals hold 9.55 electrons, and dxy + dx²−y² − (dxz + dyz)/2 − dz² is −0.06, with z along the axis of Vzz. These counts move charge from anions to cations, so they compare only between sites with like neighbours, and to about 0.03 electron. A positive imbalance makes Vzz more positive, but uneven p orbitals, which aren't counted, often outweigh it.", "The gradient at Au is less sure than the known error says. Those of linear gold(I) were 11 to 38% too small, and those of square-planar gold(III) up to 1.9 mm/s off, most of all where the measured one is near zero.", "At Y1, Y2 and Ga, a coarser mesh of k-points may change the gradient by up to a quarter, or by 0.04 × 10²¹ V/m² where it is small."]}, "run_times": {"this_property": ["r²SCAN single point with electric field gradients (6 atoms, 3,456 k-points): 2.0 min on 4 vCPUs (Intel Xeon).", "r²SCAN single point with electric field gradients on a coarser k-mesh as a check (6 atoms, 1,536 k-points): 27 s on 4 vCPUs (Intel Xeon).", "r²SCAN single point (6 atoms, 768 k-points): 33 s on 4 vCPUs (AMD EPYC).", "Together these used 12 vCPU-minutes."]}}